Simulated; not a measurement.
{"formula": "V2Fe2Co2GeSi", "space_group": "P-4m2", "property": "magnetic moments under pressure", "method": {"name": "r²SCAN, from cells of slightly less and more volume with the shape and atoms relaxed, at 0 K", "program": "dft", "known_error": "In our tests of r²SCAN on three strongly magnetic metals, the net moment's fall with pressure was within 12% of the measured one in two of them, but three times too small in YFe₂, and in 29 crystals whose d ln m/d ln V was 1 or more, another meta-GGA found no magnetic order in half, and typically differed by a factor of two in the rest."}, "notes": ["The remaining notes are on the crystal's structure and ground state.", "r²SCAN puts the magnetic metals Cr, Fe and Co too low in energy beside many of their compounds, so one that has been made can seem unstable, most of all where that element is among its competing phases.", "r²SCAN can give a metal moments that are too large, or that the real one lacks, and can choose the wrong order."], "values": {"log_moment_slope_with_log_volume": 2.1, "hydrostatic_bulk_modulus_GPa": 229}, "structure": {"cell": {"a": 4.001, "c": 5.678}, "sites": [["V", "1a", 0, 0, 0], ["V", "1c", 0.5, 0.5, 0.5], ["Fe", "2g", 0, 0.5, 0.2547], ["Co", "2g", 0, 0.5, 0.7438], ["Ge", "1b", 0.5, 0.5, 0], ["Si", "1d", 0, 0, 0.5]], "relaxed_in": "r²SCAN", "starting_structure": "a calculated one from the Open Quantum Materials Database"}, "ground_state": {"method": "r²SCAN", "program": "dft", "energy_above_hull_meV_per_atom": 88, "magnetic_order": "ferromagnetic"}, "notes_on_the_results": {"notes": ["With 2% less and more volume (steps of 0.02 in ln V), and the shape and atoms relaxed, in the same magnetic order, the pressure changes by +4.82 and −4.36 GPa, which is a bulk modulus of 229 GPa. Each 1% of volume changes a by 0.33% and c by 0.34%.", "The integral of the spin density's size, which is 0.65 μB per atom, changes by −3.22% when squeezed and by +5.19% when stretched, so d ln m/d ln V is 2.10. The net moment changes by −0.002 and +0.001 μB per formula unit."]}, "run_times": {"this_property": ["r²SCAN relaxation in a fixed cell, 5 runs (8 atoms, 864 k-points, spin-polarised): from 10 s (1 step) to 39 s (3 steps) on 16 vCPUs, summing to 2.2 min."]}}